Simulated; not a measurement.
{"formula": "Bi5Nb2O12", "space_group": "C2/m", "property": "refractive index and optical absorption", "method": {"name": "r²SCAN by independent particles, moved to HSE06's gap, without excitons, local fields, phonons or spin–orbit coupling", "program": "dft", "known_error": "We have no test on magnets, and in our tests on 54 other crystals with direct gaps over 1.2 eV, it missed the refractive index measured below the gap by 3% on average."}, "notes": ["Spin–orbit coupling, which is left out, may change the gap and this spectrum.", "The onsets share the error of HSE06's gap. We have no test on such magnets, and in our tests on 44 magnetic insulators of 3d metals HSE06 missed the measured gap by 0.7 eV on average.", "The remaining notes are on the crystal's structure and ground state.", "With spin–orbit coupling a gap in r²SCAN is usually too narrow, so it needn't be nearer the real one than the gap without.", "r²SCAN can choose the wrong magnetic order, or give one to a crystal that really has none."], "caution": "Some of these results are doubtful; see the notes after them.", "structure": {"cell": {"a": 12.875, "b": 6.05, "c": 7.683, "beta": 108.34}, "sites": [["Bi", "2a", 0, 0, 0], ["Bi", "4i", 0.3023, 0, 0.1495], ["Bi", "4i", 0.3116, 0, 0.6859], ["Nb", "4h", 0, 0.2326, 0.5], ["O", "4i", 0.008, 0, 0.3144], ["O", "4i", 0.4971, 0, 0.6746], ["O", "8j", 0.1522, 0.2512, 0.082], ["O", "8j", 0.16, 0.2562, 0.5991]], "relaxed_in": "r²SCAN", "starting_structure": "a calculated one from the Alexandria database"}, "values": {"refractive_index_at_long_wavelengths": 2.56, "electronic_permittivity": 6.54, "refractive_index_at_589_nm": 2.4, "refractive_index_at_589_nm_by_polarisation": {"at 3° from c": 1.67, "nearly perpendicular to the bc plane": 2.65, "along b": 2.74}, "birefringence_at_long_wavelengths": 0.109, "birefringence_at_589_nm": 1.069, "abbe_number": null, "onset_of_direct_absorption_at_1_per_μm_eV": 1.75, "onset_above_band_gap_eV": 0.13, "onset_of_direct_absorption_at_10_per_μm_eV": 1.75, "direct_absorption_at_589_nm_per_μm": 0.25, "efficiency_of_an_ideal_solar_cell_0.5_μm_thick_by_direct_absorption_percent": 16.2}, "ground_state": {"method": "r²SCAN", "program": "dft", "energy_above_hull_meV_per_atom": 111, "magnetic_order": "antiferromagnetic"}, "notes_on_the_results": {"notes": ["Every transition is moved up by 0.78 eV, which makes the least direct gap 1.75 eV, as in HSE06. The band gap in HSE06 is 1.62 eV, and without phonons nothing is absorbed between the two.", "The transition across r²SCAN's least direct gap is weak: its Kane energy 2|p|²/m is 0.41 eV, as a mean over polarisations. The first transition at that point whose mean Kane energy is 1 eV or more lies 2.57 eV higher. But absorption is strong just above that gap, so the transition across the least direct gap doesn't describe the edge.", "Some polarisation reaches 1 per μm at 1.75 eV, but from 1.99 to 2.29 eV none does, and only at 3.52 eV do they all. The first polarisation lies along c and the last along a, 73° apart. In between, the strongest absorption falls back to 0.17 per μm, at 2.18 eV.", "Up to 9 eV, the mean ε₂, smoothed, has peaks of 2.0 at 3.3 eV and 7.6 at 6.0 eV.", "Light of 589 nm lies above the direct gap, so the index there is the real part of a complex one, which we haven't tested and which can change fast with the wavelength. The mean index rises by 0.9565 from 656 to 486 nm, for an Abbe number of 1.5, which doesn't count, since the crystal absorbs at or near those wavelengths.", "Sunlight (AM1.5G) offers 24.8 mA/cm² above the band gap of 1.62 eV, of which a film 500 nm thick on a mirror, with no reflection at its front, absorbs 13.5 by direct transitions. With only the radiative loss of a perfect absorber with that gap, a film's efficiency would be 16.2%.", "In a magnet one shift for all transitions is crude, and those within an ion's own shell, which colour many such crystals, are missing. With Bi, spin–orbit coupling could lower the edge by anything from almost nothing to about 1.2 eV, depending on which states form it. If p, d or f levels of Bi form a band edge, spin–orbit coupling mixes them, which can brighten a weak or forbidden transition, though not one that parity forbids, and can shrink the spread between polarisations.", "A weaker band lies below the main absorption, and the onset at 1 per μm may be either's.", "The remaining notes are on the crystal's structure and ground state.", "The ground state's band edges weren't searched for again with spin–orbit coupling, so its gap with that may be too wide.", "Where a spin is spread over several atoms, as here, the gap in r²SCAN was typically about half of HSE06's in our tests."]}, "run_times": {"this_property": ["HSE06 single point with band energies (38 atoms, 24 k-points, bands at 6 k-points, spin-polarised): 1.7 min on 32 vCPUs (AMD EPYC).", "r²SCAN single point with independent-particle optics, 2 runs (38 atoms, 108 k-points, spin-polarised): 78 s (1 k-point for the optics, 70 empty bands) and 91 min (139 empty bands) on 16 vCPUs (AMD EPYC).", "Together these used 26 vCPU-hours."]}}